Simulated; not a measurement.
{"formula": "CeMoO4Cl", "space_group": "P2_1/c", "property": "Bader charges", "method": {"name": "r²SCAN+U (U = 1 eV on Ce and 2.7 eV on Mo), with Bader's analysis of the density", "program": "our DFT code", "known_error": "In our tests on over 100 crystals, our DFT code's and VASP's mean charges of an element differed by 0.01 e in the median, and by about 0.3 e at most, in perchlorates, where our DFT code's match a calculation with all the electrons."}, "notes": ["Sites are numbered by element in the order of the structure's list, and are given only where an element's atoms differ by 0.05 e or more.", "A Bader charge is not an oxidation state: in a salt it's usually smaller, and in an alloy it also counts how the atoms share the space.", "Our own script averages the atoms' charges, and gives any maximum of the density on a bond between two like atoms of a non-metal or metalloid to those atoms.", "The remaining notes are on the crystal's structure and ground state.", "In our tests on UO₂, CeO₂ and CeF₃, the gap in r²SCAN+U was about 1 to 3 eV too narrow (against the measured gaps in Chen and Kaltsoyannis, J. Phys. Chem. C 126, 11426, 2022; Lukens et al., Chemical Science, 2023; and Itoh et al., Journal of Luminescence, 2009).", "r²SCAN+U can choose the wrong magnetic order, or give one to a crystal that really has none."], "caution": "The crystal's structure or ground state is in some doubt; see the notes after the results.", "structure": {"cell": {"a": 9.601, "b": 5.861, "c": 7.877, "beta": 89.81}, "sites": [["Ce", "4e", 0.2097, 0.6959, 0.3728], ["Mo", "4e", 0.3561, 0.2478, 0.0904], ["O", "4e", 0.2645, 0.5181, 0.0949], ["O", "4e", 0.271, 0.5118, 0.656], ["O", "4e", 0.343, 0.1808, 0.87], ["O", "4e", 0.4646, 0.7349, 0.8783], ["Cl", "4e", 0.0212, 0.2349, 0.8744]], "relaxed_in": "r²SCAN+U (U = 1 eV on Ce and 2.7 eV on Mo)", "starting_structure": "a calculated one from the Materials Project"}, "values": {"mean_charges_e": {"Ce": 2.25, "Mo": 2.84, "O": -1.09, "Cl": -0.75}, "charges_of_unlike_sites_e": {"O1": -1.13, "O2": -1.11, "O3": -1.1, "O4": -1.01}, "mean_basin_volumes_Å3": {"Ce": 17.7, "Mo": 9.8, "O": 14.0, "Cl": 27.3}}, "ground_state": {"method": "r²SCAN+U", "program": "our DFT code", "energy_above_hull_meV_per_atom": 0, "magnetic_order": "ferromagnetic", "kind_of_order_is_decided_in_this_method": false}, "notes_on_the_results": {"notes": ["The remaining notes are on the crystal's structure and ground state.", "The crystal's relaxation began in space group P2_1/c with 56 atoms in the primitive cell, and ended within 0.03 Å of a smaller cell in that group.", "The magnetic order is undecided, since the lowest states are too close to rank with confidence."]}, "run_times": {"this_property": ["Our DFT code, r²SCAN+U single point with Bader charges (56 atoms, 48 k-points, spin-polarised): 8.6 min on 16 vCPUs (Intel Xeon)."]}}